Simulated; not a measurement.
{"formula": "RbK2Np3S8", "space_group": "Cm", "property": "magnetic ground state among collinear orders", "method": {"name": "r²SCAN+rVV10", "program": "dft", "known_error": "On compounds of Ce, Yb and the actinides in our tests, it told rightly whether a magnet has a net moment or is an antiferromagnet in 29 of 41, and gave moments to 30 of 43 that have no magnetic order."}, "notes": ["The moments are spins alone, and a site's is that within a sphere whose radius is about 0.4 of its atom's shortest bond.", "A label such as Np2 counts that element's sites, in the structure's order.", "The values with spin–orbit coupling rest on a further run, with no atom moved and the spins started along c. All the others leave it out. A small change in an actinide's spin doesn't show that the coupling matters little.", "A partly filled 5f shell has several states in r²SCAN, and a calculation can end in one that is up to 0.1 eV per atom above the lowest, with another gap and another ranking of the magnetic orders. An order of the 5f electrons can distort a crystal far more here than it really does: in our tests it strained a cubic one by 3.5%.", "The moments on neptunium are the spins alone, without the orbital moment, which opposes the spin and is usually as large or larger. The real moments on neptunium, and their order, may be quite different, or they may vanish.", "r²SCAN puts the filled 5f levels of neptunium too high and the empty ones too low, so the real gap may be much wider than r²SCAN's."], "caution": "Some of these results are doubtful; see the notes after them.", "structure": {"cell": {"a": 14.125, "b": 8.204, "c": 9.04, "beta": 123.07}, "sites": [["Rb", "2a", 0, 0, 0], ["K", "2a", 0.2752, 0, 0.7954], ["K", "2a", 0.6394, 0, 0.9022], ["Np", "2a", 0.6392, 0, 0.4023], ["Np", "4b", 0.3896, 0.2496, 0.4026], ["S", "2a", 0.3835, 0, 0.5839], ["S", "2a", 0.4074, 0, 0.2122], ["S", "2a", 0.8692, 0, 0.5858], ["S", "2a", 0.8945, 0, 0.2234], ["S", "4b", 0.1157, 0.2814, 0.5882], ["S", "4b", 0.1647, 0.2837, 0.2185]], "relaxed_in": "r²SCAN+rVV10", "starting_structure": "a calculated one from the Alexandria database"}, "values": {"magnetic_order": "ferromagnetic", "kind_of_order_is_decided_in_this_method": false, "net_moment_μB_per_formula_unit": 8.0, "magnetisation_T": 0.21, "site_moments_μB": {"Np2": 2.9, "Np1": 2.5, "S2": -0.08, "S3": -0.08, "S6": -0.14, "S4": -0.11, "S5": -0.13, "S1": -0.1}, "with_spin_orbit": {"sizes_of_spin_moments_μB": {"Np": {"from": 2.32, "to": 2.73}}, "net_spin_moment_μB_per_formula_unit": 7.64}, "without_it_on_the_same_k_points": {"sizes_of_spin_moments_μB": {"Np": {"from": 2.5, "to": 2.9}}, "net_spin_moment_μB_per_formula_unit": 8.0}, "list_of_orders_from_another_structure_or_filling": [{"order": "spins opposed in none of the Np–Np pairs at 4.07 Å and all at 7.97 Å", "energy_meV_per_magnetic_atom": -0.2}, {"order": "parallel spins", "energy_meV_per_magnetic_atom": 0}, {"order": "spins opposed in 2/3 of the Np–Np pairs at 4.07 Å and 1/3 at 7.97 Å", "energy_meV_per_magnetic_atom": 25}, {"order": "spins opposed in 1/3 of the Np–Np pairs at 4.07 Å and 1/3 at 7.97 Å", "energy_meV_per_magnetic_atom": 35}]}, "ground_state": {"method": "r²SCAN+rVV10", "program": "dft", "energy_above_hull_meV_per_atom": 119}, "notes_on_the_results": {"notes": ["By their coarse meshes of k-points, the list's energies can be several meV off.", "The runs in the list of orders had another structure, spin state or filling of the orbitals than the ground state, so their energies don't measure the coupling of its spins.", "The crystal's relaxation began in space group R3m with 14 atoms in the primitive cell, and didn't keep that symmetry.", "The magnetic order is undecided, since an order that lay near or below parallel spins in rougher runs has no final run on this structure. The values are for the lowest that has one.", "This is the lowest state found from eight collinear starts. The list's distances and energies, per Np, are from rougher runs with fewer k-points, on the structure to which parallel spins first relaxed. With the two compared states relaxed and with the full k-points, the best other state (spins opposed in 2/3 of the pairs at 4.07 Å and 1/3 at 7.97 Å) lies 36 meV per Np higher. The list leaves out further states, from +67 up. In the list, the states at −0.2, 0 and +35 are metals.", "Parallel spins gain 54 meV per Np by a distortion that changes the crystal's symmetry, to which an opposed order led. Much of that gain may come from another filling of the f orbitals, and not from the atoms' moves.", "Another order, which lay 0.2 meV per Np below parallel spins in the rougher runs, has no final run on this state's structure. So their lead may be smaller."]}}